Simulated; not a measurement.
{"formula": "LaCuGe3", "space_group": "Cmmm", "property": "Bader charges", "method": {"name": "r²SCAN, with Bader's analysis of the density", "program": "our DFT code", "known_error": "In our tests on over 100 crystals, our DFT code's and VASP's mean charges of an element differed by 0.01 e in the median, and by about 0.3 e at most, in perchlorates, where our DFT code's match a calculation with all the electrons."}, "notes": ["Sites are numbered by element in the order of the structure's list, and are given only where an element's atoms differ by 0.05 e or more.", "A Bader charge is not an oxidation state: in a salt it's usually smaller, and in an alloy it also counts how the atoms share the space.", "Our own script averages the atoms' charges, and gives any maximum of the density on a bond between two like atoms of a non-metal or metalloid to those atoms.", "Electrons between the atoms, as in an electride, count as an atom's unless the density has a maximum there."], "caution": "The crystal's structure or ground state is in some doubt; see the notes after the results.", "structure": {"cell": {"a": 4.254, "b": 21.775, "c": 4.35}, "sites": [["La", "4i", 0, 0.1666, 0], ["Cu", "4j", 0, 0.3911, 0.5], ["Ge", "4i", 0, 0.4438, 0], ["Ge", "4j", 0, 0.0559, 0.5], ["Ge", "4j", 0, 0.2812, 0.5]], "relaxed_in": "r²SCAN", "starting_structure": "a guess, made by putting other elements into a known structure and scaling its cell"}, "values": {"mean_charges_e": {"La": 1.47, "Cu": -0.23, "Ge": -0.41}, "charges_of_unlike_sites_e": {"Ge1": -0.22, "Ge2": -0.2, "Ge3": -0.82}, "mean_basin_volumes_Å3": {"La": 22.1, "Cu": 14.3, "Ge": 21.4}}, "ground_state": {"method": "r²SCAN", "program": "our DFT code", "energy_above_hull_meV_per_atom": 58, "magnetic_order": "none"}, "notes_on_the_results": {"notes": ["The remaining notes are on the crystal's structure and ground state.", "Another structure of this formula, one from Alexandria in space group P2/m, lies 11 meV per atom below the crystal."]}, "run_times": {"this_property": ["Our DFT code, r²SCAN single point with Bader charges (10 atoms, 480 k-points): 57 s on 4 vCPUs (Intel Xeon)."]}}